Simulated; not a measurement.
{"formula": "TaNiB2", "space_group": "Pnma", "property": "dilute substitutional solute", "of": {"solute": "Al"}, "method": {"name": "r²SCAN supercell, relaxed in a fixed cell and corrected for its strain", "program": "dft", "known_error": "In pure non-magnetic metals, plain r²SCAN missed 22 measured heats of solution by 0.13 eV on average and up to 0.5, 32 changes of volume by 0.6 Å³ and up to 3.8, with transition metals' the worst, and 18 bindings with a vacancy by 0.07 eV and up to 0.2, and all three heats at saturation were 0.3 to 0.7 eV too high; no compound was checked."}, "notes": ["One atom of Al took the place of one of Ta or Ni or B in a supercell of 96 atoms that repeats every 10.1 Å, and the atoms were relaxed in the fixed cell. Each of four unlike sites was calculated.", "An element's sites are numbered in the order in which the structure lists them.", "The values leave out spin–orbit coupling."], "structure": {"cell": {"a": 5.992, "b": 3.108, "c": 8.132}, "sites": [["Ta", "4c", 0.133, 0.25, 0.1327], ["Ni", "4c", 0.0005, 0.25, 0.6159], ["B", "4c", 0.1715, 0.25, 0.8318], ["B", "4c", 0.241, 0.25, 0.4243]], "relaxed_in": "r²SCAN", "starting_structure": "a measured one from the Crystallography Open Database"}, "values": {"replaces": "Ta", "heat_of_solution_from_its_element_eV": 0.49, "chemical_potential_of_the_replaced_atom_for_that_heat_from_its_element_eV": -1.97, "replaces_at_saturation": "Ni", "heat_of_solution_at_saturation_eV": 1.43, "change_of_volume_Å3_per_solute_atom": -1.6}, "ground_state": {"method": "r²SCAN", "program": "dft", "energy_above_hull_meV_per_atom": 0, "magnetic_order": "none"}, "notes_on_the_results": {"notes": ["Its heat of solution on Ta is 0.49 eV, counted from fcc Al (space group Fm-3m). That is for the growth of the host that favours the solute most, with a chemical potential, counted from the element at 0 K, of −1.97 eV for Ta, in equilibrium with solid Ta₅B₁₂ from our own calculations and solid Ni₄B₃ from the Materials Project. The heat would be 0.54 eV on Ni, 2.28 eV on B2 and 2.59 eV on B1, in the growth that favours each. So those differences needn't be site preferences. The Al prefers the site of Ta to that of Ni by 0.16 eV where the host is grown poorest in Ta, the site of Ni to that of Ta by 0.60 eV where it is poorest in Ni, and the site of Ni to that of Ta by 0.61 eV where it is poorest in B. At saturation the heat on Ni is 1.43 eV, with chemical potentials, counted from the elements at 0 K, of −0.89 eV for Al and −0.46 eV for Ni, in equilibrium with solid Ta₅B₁₂ from our own calculations, solid Ta₃B₄ from the Materials Project and solid NiAl from the Materials Project. That heat depends on how stable solid Ta₅B₁₂ really is, for which only a predicted structure was used. The higher the heat at saturation, the less dissolves.", "With the Al on Ta, relaxing moves the nearest atoms: 9 B by 0.01 Å outwards on average; 4 Ni by 0.07 Å inwards. The Al ends 0.03 Å off the site, and as nearest neighbours has 9 B at 2.41 to 2.53 Å and 4 Ni at 2.61 Å. By the cell's stress and the host's bulk modulus, each atom of Al would shrink the crystal by 1.6 Å³, or 17% of a mean atom's volume. This state has no moments, and no run started with one on the solute.", "On Ni the Al would change the volume by +3.0 Å³, and has 5 B at 2.10 to 2.17 Å and 2 Ni at 2.34 Å. On B2 it would change the volume by +10.1 Å³, and has 2 B at 2.04 Å and 3 Ni at 2.15 to 2.20 Å. On B1 it would change the volume by +10.2 Å³, and has 2 B at 2.02 Å and 2 Ni at 2.12 to 2.18 Å.", "No site between the atoms was calculated. Each cell was relaxed again after the Al had been pushed 0.3 Å off its place, so that no symmetry could hold it. That gained no more than 0.02 eV. A lower form may still have been missed. Zero-point motion and the entropy of vibrations are left out."]}, "run_times": {"this_property": ["Choice of a supercell: 3 s on 16 vCPUs (AMD EPYC).", "r²SCAN single point, 11 runs: from 15 s (16 atoms, 1,152 k-points) to 4.7 min (96 atoms, 192 k-points) on 16 vCPUs (AMD EPYC), summing to 25 min.", "r²SCAN relaxation in a fixed cell, 12 runs (96 atoms, 3×3×3 k-mesh): from 69 s (4 steps) to 2.3 min (5 steps) on 16 vCPUs (AMD EPYC), summing to 20 min.", "Together these used 12 vCPU-hours.", "Its runs, timed or not, include those on the perfect crystal, but not any shared ones behind its elements' energies and its competing phases."]}}